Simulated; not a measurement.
{"formula": "BaIn2O4", "space_group": "P2_1/c", "property": "the gap in a hybrid that is tuned to an exact condition in this crystal", "method": {"name": "an optimally tuned hybrid, starting from the crystal as relaxed in r²SCAN", "program": "Our DFT code; Quantum ESPRESSO 7.5 and the patched development version 8.0dev_s227 for the tuning; Wannier90 4.0.3", "run_in": "an optimally tuned hybrid with spin–orbit coupling", "in_general": "It is a PBE-based variant of Wing et al.'s hybrid (arXiv:2012.03278). Exact exchange has a share 1/ε∞ at long range. At short range it is tuned until removing an electron from a valence Wannier function costs its level's depth. Elements beyond Ni bring spin–orbit coupling. On 16 simple solids' measured cells, ours missed measured gaps by 0.13 eV on average, 0.4 at worst, allowing for omitted zero-point motion. Quantum ESPRESSO gives the energies, Wannier90 the function, pydefect the images' term and our DFT code the bands. Our own scripts find the share and the function's level and spread, and take spin–orbit coupling and off-mesh edges from a simpler hybrid.", "caveats": ["With r²SCAN's permittivity in place of a hybrid's, this version's gaps lay 0.1 eV under the published method's on average in 16 solids, and 0.3 eV under at most."]}, "notes": ["The crystal as relaxed in r²SCAN was calculated, with no atom moved, in a hybrid based on PBE whose share of exact exchange changes smoothly with the distance between electrons, from one value to another, and is half-way at 1.3 Å. That distance, set by a range parameter of 0.2 per bohr, is held fixed. Quantum ESPRESSO and Wannier90 tuned the share, and our DFT code gave the bands.", "The share at short range was tuned on a Wannier function of the topmost isolated valence bands (12 per formula unit), the one whose mean level was highest in a first trial. Its centre is at O, and its spread is 1.50 Å²."], "structure": {"cell": {"a": 10.424, "b": 5.847, "c": 14.478, "beta": 110.06}, "sites": [["Ba", "4e", 0.0799, 0.2438, 0.4384], ["Ba", "4e", 0.2461, 0.7436, 0.3092], ["In", "4e", 0.0821, 0.2433, 0.1864], ["In", "4e", 0.2729, 0.7496, 0.5701], ["In", "4e", 0.3784, 0.2457, 0.6929], ["In", "4e", 0.4445, 0.2462, 0.4462], ["O", "4e", 0.0089, 0.0175, 0.2677], ["O", "4e", 0.0914, 0.6948, 0.4463], ["O", "4e", 0.1881, 0.0419, 0.6149], ["O", "4e", 0.2155, 0.5069, 0.6543], ["O", "4e", 0.2833, 0.2025, 0.8168], ["O", "4e", 0.367, 0.5755, 0.9803], ["O", "4e", 0.419, 0.0523, 0.065], ["O", "4e", 0.4614, 0.5958, 0.1917]], "relaxed_in": "r²SCAN", "starting_structure": "a calculated one from the Materials Project"}, "values": {"band_gap_by_the_optimally_tuned_hybrid_in_eV": 3.28, "excess_of_the_least_direct_gap_over_the_band_gap_by_the_optimally_tuned_hybrid_in_eV": 0, "tuned_share_of_exact_exchange_at_short_range_in_%": 24.2, "spread_of_the_Wannier_function_that_it's_tuned_on_in_Å²": 1.5}, "notes_on_the_results": {"notes": ["At long range the share is 23.0%, the inverse of the electronic permittivity, which by perturbation theory in r²SCAN is 4.36, the mean of the principal values 4.30, 4.38 and 4.38.", "In exact theory, taking an electron out of the highest filled level costs just that level's depth. A solid's bands are too spread out to show whether a hybrid obeys this, so it is asked of the function. In a cell of 112 atoms, with 0.39 eV added for the hole's periodic images, taking the electron out cost 0.09 eV more than the depth at a share of 22%, and 0.20 eV less than the depth at a share of 29%. A straight line through those gives the tuned share, 24.2%. An error of a tenth in the images' term would move that by 1.0 points.", "Band gap in the tuned hybrid, with spin–orbit coupling: 3.28 eV, direct, at Γ. Without the coupling the band gap is the same. The change that the coupling makes was found on a coarser k-mesh."]}, "run_times": {"this_calculation": ["Our DFT code, r²SCAN DFPT permittivity and Born charges with their ground state (56 atoms, 18 k-points, further k-points of its own for the field's response): 5.7 min on 16 vCPUs (AMD EPYC).", "pydefect, image-charge correction: 2 s on 4 vCPUs (AMD EPYC).", "Our DFT code, PBE-based global hybrid single point with band energies, 2 runs (56 atoms): 6.2 min (9 k-points, bands at 8 k-points) and 11 min (12 k-points, bands at 7 k-points) on 32 vCPUs.", "Our DFT code, range-separated hybrid single point, 2 runs (56 atoms): 1.8 min (9 k-points) and 3.6 min (12 k-points) on 32 vCPUs (AMD EPYC).", "Our DFT code, r²SCAN+SOC single point with band energies (56 atoms, 12 k-points, with a search for the band edges over many further k-points): 61 s on 16 vCPUs (AMD EPYC).", "Our DFT code, PBE-based global hybrid+SOC single point (56 atoms, 9 k-points): 57 min on 32 vCPUs (AMD EPYC)."]}}